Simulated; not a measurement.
{"material": "amorphous Ge₂₈Si₂₄As₈Se₄₀", "nominal_atomic_percent": {"As": 8.0, "Ge": 28.0, "Se": 40.0, "Si": 24.0}, "how_its_cells_were_made": "A learned potential (a NEP) cooled 6 melts of about 100 atoms (starting temperature 1200 K) at 0.7 K/ps, under 0.3 GPa, and another, PET-MAD, annealed them. VASP, in r²SCAN+rVV10 without spin, then relaxed each glass's atoms and volume at 0 K. The melts were cooled under a load, which was chosen to bring six trial glasses near their measured densities. So fast a quench leaves more disorder than a real glass has, and the composition may really crystallise or unmix.", "cells": 6, "density": {"method": "The volume that VASP's r²SCAN+rVV10 gave after the learned potential's quench.", "known_error": "It was about 4% under the measured density in 32 chalcogenide glasses and films.", "g_per_cm3": 4.15}, "thermal_conductivity": {"method": "Calculated by the harmonic theory of Allen and Feldman, in r²SCAN+rVV10 without spin, by our plane-wave PAW DFT code. That relaxed each cell's atoms again at its volume, to 0.003 eV/Å, and found its force constants by perturbation theory, at 300 eV and Γ. They were interpolated to 4×4×4 wavevectors, with the long-ranged forces of the Born charges. Those forces are left out in cell 4, where the filled and empty levels at that k-point, which may be a defect's, lie within 0.5 eV, and the levels there are smeared by 0.05 eV. A mode's diffusivity sums its couplings to the others by the heat flux, and we gave that sum's delta function a Gaussian's standard deviation of 0.52 to 0.53 meV, which is four spacings of the lower half of the modes. The modes have Bose–Einstein statistics, and the structure is frozen at every temperature. Anharmonicity, the long free paths of sound waves, any electrons' heat and a film's interfaces are left out.", "known_error": "It usually reads low, and it failed its check on changes. For about 35 chalcogenide glasses and films at room temperature, it gave a median of about 0.75 of the measured value, and 0.6 to 1.15 for eight in ten. Most bulk selenides read about 0.7, as did Ge₂Sb₂Te₅, the best-measured film, while one laboratory's films and two Te-rich glasses mostly read high. It followed the changes among bulk Ge–Ga–Se glasses, but among like tellurides it did worse than assuming none. Other temperatures are unchecked, and many such glasses soften or crystallise below 600 K.", "numerical_tests": "In tests on about ten chalcogenide cells, another k-point moved the value at 300 K by up to 4%, and the recommended 500 eV by about 1% at most. Leaving out the Born charges' forces lowered it by 2 to 6%. VASP's force constants, with our own sum, gave 7% more in one cell. Twice the atoms moved GeSe₂'s by −1 ± 3%.", "at_300_k_w_per_m_k": 0.206, "its_standard_error_over_the_cells": 0.003, "by_cell_at_300_k_w_per_m_k": {"1": 0.2, "2": 0.203, "3": 0.198, "4": 0.206, "5": 0.22, "6": 0.211}, "thermal_diffusivity_at_300_k_mm2_per_s": 0.142, "by_temperature_w_per_m_k": {"100 K": 0.177, "150 K": 0.193, "200 K": 0.2, "250 K": 0.204, "300 K": 0.206, "400 K": 0.209, "500 K": 0.21, "600 K": 0.211}}, "minimum_thermal_conductivity": {"method": "Cahill and Pohl's formula, for comparison, with the speeds of sound from Voigt's averages of VASP's r²SCAN+rVV10 elastic constants. For those a learned potential proposed how the ions follow a strain.", "known_error": "It reads high. For about 35 chalcogenides, the value at 300 K was a median 1.3 times the measured one, and 1.1 to 2.1 for eight in ten. Such cells' Young's moduli average about 14% under the measured ones, so the speeds are probably a little low.", "longitudinal_and_transverse_speeds_km_per_s": [3.4, 1.94], "at_300_k_w_per_m_k": 0.45, "at_high_temperature_w_per_m_k": 0.46}, "thermodynamics": {"method": "Our harmonic sums over the same r²SCAN+rVV10 modes of our DFT code, at constant volume.", "known_error": "They weren't checked against measurements. They leave out anharmonicity, expansion, the glass transition and the configurational entropy.", "heat_capacity_j_per_g_k": {"100 K": 0.226, "150 K": 0.284, "200 K": 0.318, "250 K": 0.338, "300 K": 0.351, "400 K": 0.365, "500 K": 0.372, "600 K": 0.376}, "vibrational_entropy_at_300_k_j_per_k_and_mole_of_atoms": 34.2, "zero_point_energy_mev_per_atom": 36.2}, "vibrations": {"method": "Our sums over the same harmonic r²SCAN+rVV10 modes and Allen–Feldman diffusivities of our DFT code, with the cells pooled. A participation ratio is 1 where all atoms share a mode's energy equally.", "known_error": "They weren't checked against measurements. In four cells of various glasses, VASP's wavenumbers agreed within about 5 cm⁻¹ (root mean square). So small a cell describes the lowest band poorly, and overstates a localised mode's participation ratio.", "columns": ["per cent of the modes", "their mean diffusivity in mm²/s", "per cent of the conductivity at 300 K", "their mean participation ratio at Γ", "per cent of the infrared intensity at Γ, by the Born charges of cells 1, 2, 3, 5 and 6"], "by_wavenumber_per_cm": {"0 to 50": [8.0, 0.448, 27.8, 0.34, 1.0], "50 to 100": [22.1, 0.235, 40.0, 0.41, 4.9], "100 to 150": [17.8, 0.139, 18.7, 0.39, 6.2], "150 to 200": [11.4, 0.075, 6.2, 0.25, 8.4], "200 to 250": [12.4, 0.042, 3.7, 0.17, 11.3], "250 to 300": [6.7, 0.019, 0.9, 0.11, 6.5], "300 to 350": [3.0, 0.009, 0.2, 0.05, 6.9], "350 to 400": [7.3, 0.03, 1.3, 0.08, 29.4], "400 to 450": [7.3, 0.024, 1.0, 0.07, 20.2], "450 to 500": [3.1, 0.01, 0.2, 0.04, 4.6], "500 to 550": [0.8, 0.005, 0.0, 0.03, 0.7], "550 to 600": [0.1, 0.0, 0.0, 0.02, 0.0]}}, "dielectric_response": {"method": "Perturbation theory in r²SCAN+rVV10 by our DFT code, on one shifted k-point, with the ions' part from the harmonic modes at Γ. One soft mode can dominate that part in a cell, so these are medians over cells 1, 2, 3, 5 and 6.", "known_error": "These weren't checked against measurements, and defect levels in a quenched cell's gap can inflate them. In 99 chalcogenide cells the electronic constant was a median 6% above that of a method in VASP, and the static one 9%. In cells 1, 2, 3, 5 and 6, the program warned that the k-points may be too few for this response.", "electronic_dielectric_constant": 10.6, "static_dielectric_constant": 14.8, "mean_born_charges_e": {"As": -0.93, "Ge": 1.15, "Se": -1.63, "Si": 1.74}}, "run_times": ["r²SCAN+rVV10 relaxation, perturbation theory with a field and Allen–Feldman sums in our DFT code, 5 runs (100 atoms): 805 to 947 s each on 16 vCPUs (AMD EPYC).", "r²SCAN+rVV10 relaxation, perturbation theory and Allen–Feldman sums in our DFT code (100 atoms): 721 s on 16 vCPUs (AMD EPYC)."]}